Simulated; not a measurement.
{"material": "amorphous In₃₅Sn₃₅Ge₃₀ oxide", "nominal_atomic_percent": {"Ge": 10.62, "In": 12.39, "O": 64.6, "Sn": 12.39}, "how_its_cells_were_made": "The learned potential PET-MAD-S 1.6 cooled 6 melts of about 97 atoms (starting temperature 3500 to 4000 K) at 78 to 88 K/ps, with its pressure corrected to DFT's, to 45% of their starting temperature, and then to 300 K in a few ps. VASP, in r²SCAN+rVV10 without spin, then relaxed each glass's atoms and volume at 0 K. Springs kept the hot anions from pairing. So fast a quench leaves more disorder than a real glass has, and the composition may really crystallise or unmix.", "cell": "Number 2 of 6. One cell's values scatter about the glass's.", "atoms_in_the_cell": {"Ge": 10, "In": 12, "O": 62, "Sn": 12}, "structure": {"method": "A learned potential's quench, last relaxed in r²SCAN+rVV10 by our DFT code.", "cubic_cell_side_angstrom": 10.865, "positions_angstrom": {"Ge": [[8.51, 2.71, 8.72], [5.69, 6.11, 6.18], [6.85, 5.73, 0.47], [3.53, 9.56, 9.11], [5.41, 1.77, 3.11], [8.62, 0.3, 6.47], [0.01, 7.65, 2.51], [6.1, 2.56, 10.64], [3.8, 4.86, 2.56], [5.92, 7.49, 8.94]], "In": [[7.04, 10.44, 1.68], [3.25, 8.02, 1.29], [0.33, 4.89, 3.96], [0.6, 2.03, 5.86], [1.46, 4.98, 7.21], [3.63, 0.8, 0.54], [0.28, 0.87, 9.26], [8.74, 4.44, 6.29], [8.89, 6.36, 8.82], [9.16, 2.04, 3.33], [10.01, 4.16, 0.5], [7.28, 4.45, 3.36]], "O": [[2.11, 1.45, 10.08], [9.92, 7.42, 4.15], [2.35, 3.26, 6.33], [8.29, 2.1, 7.08], [5.09, 4.03, 3.48], [1.87, 0.91, 4.42], [3.52, 9.0, 3.21], [8.53, 5.84, 10.82], [7.01, 2.33, 3.69], [0.99, 6.9, 7.88], [1.07, 8.32, 0.97], [9.14, 4.32, 4.28], [9.68, 1.04, 5.25], [5.81, 7.71, 5.53], [4.67, 2.49, 7.2], [7.53, 8.14, 8.62], [8.62, 3.47, 1.79], [4.65, 1.78, 4.79], [2.58, 4.07, 3.63], [9.99, 2.64, 9.67], [10.16, 10.53, 10.61], [3.75, 1.96, 2.29], [9.08, 9.4, 5.84], [9.3, 10.79, 8.13], [2.74, 6.72, 10.5], [4.01, 0.15, 8.21], [9.54, 8.69, 1.89], [8.23, 4.41, 8.36], [6.09, 1.59, 1.27], [5.83, 7.0, 10.61], [1.1, 6.09, 5.39], [0.36, 5.99, 2.2], [3.84, 4.37, 0.89], [6.6, 5.91, 2.14], [4.51, 8.33, 8.37], [10.66, 3.78, 6.78], [6.94, 8.65, 3.15], [0.36, 5.49, 10.19], [5.53, 10.82, 3.09], [6.04, 6.09, 7.9], [1.15, 3.5, 1.14], [4.12, 10.02, 5.54], [2.53, 4.09, 8.88], [1.81, 9.34, 9.22], [3.68, 6.56, 2.67], [10.66, 1.27, 2.02], [4.08, 5.42, 6.0], [4.54, 2.11, 10.02], [9.3, 6.51, 6.8], [7.1, 9.86, 10.66], [4.03, 9.64, 10.85], [6.8, 4.95, 5.49], [0.68, 9.22, 3.3], [1.41, 1.18, 7.58], [6.87, 10.78, 6.19], [1.27, 9.08, 6.04], [6.3, 4.25, 10.58], [0.32, 2.86, 3.89], [9.96, 8.03, 9.53], [7.33, 1.81, 9.66], [8.58, 10.84, 2.98], [2.03, 0.13, 1.69]], "Sn": [[2.22, 9.86, 4.53], [3.06, 2.16, 8.42], [8.67, 9.55, 9.59], [2.2, 4.72, 10.73], [5.28, 9.04, 4.19], [1.01, 7.54, 9.8], [1.66, 2.03, 2.62], [5.09, 0.67, 6.48], [3.96, 3.6, 5.27], [10.83, 7.61, 6.13], [8.74, 9.08, 3.91], [0.15, 10.26, 1.53]]}}, "density": {"method": "The volume that VASP's r²SCAN+rVV10 gave after the learned potential's quench.", "known_error": "It was 4% from the measured density (root mean square) in 45 oxide glasses and dense films.", "g_per_cm3": 5.85}, "thermal_conductivity": {"method": "Calculated by the harmonic theory of Allen and Feldman, in r²SCAN+rVV10 without spin, by our plane-wave PAW DFT code. That relaxed the cell's atoms again at its volume, to 0.003 eV/Å, and found its force constants by perturbation theory, at 500 eV and Γ. They were interpolated to 4×4×4 wavevectors, with the long-ranged forces of the Born charges. A mode's diffusivity sums its couplings to the others by the heat flux, and we gave that sum's delta function a Gaussian's standard deviation of 1.1 meV, which is four spacings of the lower half of the modes. The modes have Bose–Einstein statistics, and the structure is frozen at every temperature. Anharmonicity, the long free paths of sound waves, any electrons' heat and a film's interfaces are left out.", "known_error": "It usually reads low, and it failed its check on films. For about 55 bulk oxide glasses at room temperature, it gave a median 0.8 of the measured value, and 0.65 to 1.1 for eight in ten. About a quarter of those were measured as diffusivities, which we multiplied by our own heat capacities. For 19 oxide and nitride films the median was 0.8 too, but that range was 0.5 to 1.6, and it predicted the changes between one laboratory's films no better than assuming none. In–Zn and In–Ga–Zn oxides read 0.45 to 0.75, and no oxide of Hf or Zr could be checked. Other temperatures are nearly unchecked, and the cold values can be much lower still, as Si₃N₄'s was at 100 K.", "cautions": ["Some of these results are doubtful; see the notes after them."], "at_300_k_w_per_m_k": 0.657, "along_x_y_and_z_at_300_k_w_per_m_k": [0.637, 0.661, 0.673], "by_temperature_w_per_m_k": {"100 K": 0.387, "150 K": 0.496, "200 K": 0.569, "250 K": 0.621, "300 K": 0.657, "400 K": 0.702, "500 K": 0.727, "600 K": 0.742}, "notes_on_the_results": {"cautions": ["In this cell, some interpolated modes away from Γ are imaginary, and are left out."]}}, "dielectric_response": {"method": "Perturbation theory in r²SCAN+rVV10 by our DFT code, on a shifted 2×2×2 mesh, with the ions' part from the harmonic modes at Γ. One soft mode can dominate that part in a cell.", "known_error": "These weren't themselves checked against measurements. In 356 oxide cells both constants were a median 2% above those of a method in VASP, whose static constant erred by about 25% against measured oxides. That one was 1.6 to 1.8 times too high for five of nine films with much La or Zr, and only 0.4 to 0.6 of the four highest measured constants, those of Nb₂O₅, SrTa₂O₆, LaLuO₃ and a bismuth borate.", "electronic_dielectric_constant": 3.87, "static_dielectric_constant": 13.8, "mean_born_charges_e": {"Ge": 3.57, "In": 3.24, "O": -1.98, "Sn": 3.99}}, "run_times": ["r²SCAN+rVV10 relaxation, perturbation theory with a field and Allen–Feldman sums in our DFT code (96 atoms): 679 s on 16 vCPUs (AMD EPYC)."]}